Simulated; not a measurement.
{"formula": "KBa2Ni2F9", "space_group": "R3m", "property": "magnetic ground state among collinear orders", "method": {"name": "r²SCAN+U (U = 2.4 eV on Ni)", "program": "dft", "known_error": "On oxides and halides with a U in our tests, it told rightly whether a magnet has a net moment or is an antiferromagnet in 158 of 184, missed measured ordered moments by 0.3 μB on average, and gave an order to 10 of 11 that really have none. Its competing phases and elements may have used any of our builds. Put on one zero, their energies agreed within 0.13 meV per atom in nine of ten, but about one magnetic run in fifty ended in another state."}, "notes": ["The moments are spins alone, and a site's is that within a sphere whose radius is about 0.4 of its atom's shortest bond.", "A label such as Ni1 counts that element's sites, in the structure's order.", "In our tests on five chlorides and bromides, the gap in r²SCAN with a U was up to 1.5 eV too narrow. We have tested no fluoride, whose gap may be several eV too narrow."], "caution": "Some of these results are doubtful; see the notes after them.", "structure": {"cell": {"a": 5.754, "c": 20.759}, "sites": [["K", "3a", 0, 0, 0], ["Ba", "3a", 0, 0, 0.2134], ["Ba", "3a", 0, 0, 0.4195], ["Ni", "3a", 0, 0, 0.6058], ["Ni", "3a", 0, 0, 0.8211], ["F", "9b", 0.1624, 0.8376, 0.3183], ["F", "9b", 0.1635, 0.8365, 0.5441], ["F", "9b", 0.1696, 0.8304, 0.7737]], "relaxed_in": "r²SCAN+U (U = 2.4 eV on Ni)", "starting_structure": "a calculated one from the Alexandria database"}, "values": {"magnetic_order": "ferrimagnetic", "kind_of_order_is_decided_in_this_method": true, "net_moment_μB_per_formula_unit": 0.0, "site_moments_μB": {"Ni1": 1.72, "Ni2": -1.72, "F1": 0.04, "F3": -0.04}, "list_of_orders": [{"order": "spins opposed in all of the Ni1–Ni2 pairs at 4.13 Å and none at 4.47 Å", "energy_meV_per_magnetic_atom": -27}, {"order": "the ground state's order (spins opposed in all of the Ni1–Ni2 pairs at 4.13 Å and all at 4.47 Å)", "energy_meV_per_magnetic_atom": -27}, {"order": "spins opposed in 2/3 of the Ni1–Ni2 pairs at 4.13 Å and all at 4.47 Å", "energy_meV_per_magnetic_atom": -18.6}, {"order": "spins opposed in 2/3 of the Ni1–Ni2 pairs at 4.13 Å and none at 4.47 Å", "energy_meV_per_magnetic_atom": -18.6}, {"order": "parallel spins", "energy_meV_per_magnetic_atom": 0}]}, "ground_state": {"method": "r²SCAN+U", "program": "dft", "energy_above_hull_meV_per_atom": 9}, "notes_on_the_results": {"notes": ["By their coarse meshes of k-points, the list's energies can be several meV off.", "Its opposed Ni moments are equal, as in an antiferromagnet, and it counts as ferrimagnetic only because no symmetry relates their sites. Spins are opposed in all of the Ni1–Ni2 pairs at 4.13 Å and in all at 4.47 Å. The pairs that F bridges at over 140° are Ni–F–Ni at 4.13 Å (176°), all opposed.", "This is the lowest state found from nine collinear starts. The list's distances and energies, per Ni, are from rougher runs with fewer k-points, on the structure relaxed from parallel spins. With the full k-points, and relaxed only where that promised a gain, this state lies 27 meV per Ni below parallel spins. Relaxing this order promised next to no gain, so its structure is the one to which the parallel start relaxed. The list leaves out further states, from −9.6 up."]}}